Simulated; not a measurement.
{"formula": "Ag2In2GeS6", "space_group": "Cc", "property": "surface energy and band edges", "of": {"face": "(2 0 1)", "terminations": ["S, with Ag at 0.43 Å beneath it as cut", "AgS, with S at 0.46 Å beneath it as cut"]}, "method": {"name": "r²SCAN on a slab", "program": "dft"}, "notes": ["The cut isn't flat, but goes round some atoms.", "The cut breaks 3.6 Ag–S (2.57 to 2.64 Å), 2.7 In–S (2.49 to 2.51 Å) and 0.9 Ge–S (2.20 Å) bonds per nm², for the two new faces together.", "The slab's two sides differ, so its energy and stress are their means, and any pair of numbers is in the order of the terminations.", "The slab is bare and stoichiometric. A learned potential (PET-OMat) chose its cut.", "The remaining notes are on the crystal's structure and ground state.", "r²SCAN puts Cu's and Ag's filled d levels too high, so such a compound's gap is typically 0.6 to 1.1 eV too narrow, and can close."], "caution": "Some of these results are doubtful; see the notes after them.", "structure": {"cell": {"a": 12.338, "b": 7.255, "c": 12.313, "beta": 109.51}, "sites": [["Ag", "4a", 0, 0.0888, 0], ["Ag", "4a", 0.1991, 0.2845, 0.6499], ["In", "4a", 0.0192, 0.4062, 0.3017], ["In", "4a", 0.3398, 0.0652, 0.9984], ["Ge", "4a", 0.2724, 0.235, 0.2431], ["S", "4a", 0.0085, 0.2613, 0.4812], ["S", "4a", 0.1985, 0.0065, 0.8007], ["S", "4a", 0.2005, 0.2579, 0.0542], ["S", "4a", 0.2207, 0.4841, 0.3175], ["S", "4a", 0.3929, 0.2243, 0.6142], ["S", "4a", 0.4608, 0.2405, 0.2961]], "relaxed_in": "r²SCAN", "starting_structure": "a calculated one from the Materials Project", "slab": {"atoms": 110, "thickness_A": 23.1, "surface_cell": {"a": 7.25, "b": 15.92, "gamma": 103.2}}}, "values": {"mean_surface_energy_J_per_m2": null, "ionisation_energy_eV": null, "electron_affinity_eV": null}, "ground_state": {"method": "r²SCAN", "program": "dft", "energy_above_hull_meV_per_atom": 0, "magnetic_order": "none"}, "notes_on_the_results": {"notes": ["As cut, the slab has an electric field inside, from a polar cut or from charge that passes between its sides, and it wasn't relaxed. Another termination of this face needn't have one. Such a field tilts a slab's levels, and makes its energy depend on its thickness. So its figures are unreliable, and none is given as a value.", "The remaining notes are on the crystal's structure and ground state.", "Learned potentials relaxed some other structures of this formula and put them higher, and DFT didn't calculate them, so one may still be lower."], "on_the_method": {"known_error": "None applies, since it gives no value."}}, "run_times": {"this_property": ["The learned potential PET-OMat, first guess at the structure, which DFT may not use (22 atoms): 11 s on 4 vCPUs (AMD EPYC).", "The learned potential PET-OMat, screening and relaxations of candidate slabs, 6 runs (at most 128 atoms): from 59 s (1 face) to 8.8 min (14 faces) on 16 vCPUs, summing to 19 min.", "r²SCAN single point, 33 runs: from 11 s (22 atoms, 56 k-points) to 8.4 min (110 atoms, 32 k-points, cell with vacuum) on 16 vCPUs (AMD EPYC), summing to 83 min.", "r²SCAN single point, 6 runs (22 atoms): from 25 s (3×3×3 k-mesh) to 43 s (30 k-points) on 4 vCPUs (AMD EPYC), summing to 3.5 min.", "r²SCAN relaxation in a fixed cell, 5 runs (cell with vacuum): from 49 s (44 atoms, 6 k-points, 8 steps) to 2.9 min (66 atoms, 15 k-points, 6 steps) on 16 vCPUs (AMD EPYC), summing to 11 min.", "r²SCAN single point with band energies (88 atoms, 8 k-points, bands at 17 k-points, cell with vacuum): 3.1 min on 16 vCPUs (AMD EPYC).", "r²SCAN single point with band energies, 2 runs (22 atoms, bands at 1 k-point): 24 s (15 k-points) and 29 s (36 k-points) on 4 vCPUs (AMD EPYC).", "HSE06 single point (22 atoms, 36 k-points): 38 s on 32 vCPUs (AMD EPYC).", "Together these used 31 vCPU-hours.", "These runs were for 10 cuts of its faces together."]}}